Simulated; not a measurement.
{"formula": "Tl2IBr3", "space_group": "Ibam", "property": "relaxed structure and formation energy", "method": {"name": "r²SCAN+rVV10", "program": "our DFT code"}, "notes": ["A learned potential took the relaxation's first steps, and DFT finished it. No distortion of lower symmetry was looked for, except any that an order of spins or orbitals brings, so the crystal may be unstable against one.", "The values with spin–orbit coupling rest on a further run, with no atom moved. All the others leave it out. In our tests on six compounds, our DFT code and VASP differed by 0.01 eV per atom on average in the coupling's effect on the formation energy.", "The hull is built from a list of measured and predicted phases of these elements, in the same method. Most of those were relaxed by a learned potential and then loosely by DFT, which in a few left the potential's cell as it was.", "Without spin–orbit coupling, which lowers free atoms of Tl, Pb, Bi and Po, the cohesive energy is too high.", "A label such as Br1 counts that element's sites, in the structure's order.", "The formation energy is relative to hcp Tl, solid I₂ and solid Br₂.", "Our list of phases has no other structure of this formula, so none was compared.", "The gap of a halide in r²SCAN+rVV10 is typically 25 to 35% too narrow, by our tests."], "values": {"formation_energy_eV_per_atom": -0.626, "energy_above_hull_meV_per_atom": 63, "cohesive_energy_eV_per_atom": 2.39, "band_gap_eV": 1.9, "gap_is_direct": false, "least_direct_gap_eV": 1.99, "density_g_per_cm3": 5.54, "volume_Å3_per_atom": 38.76, "magnetic_order": "none", "formation_energy_with_spin_orbit_eV_per_atom": -0.568, "band_gap_with_spin_orbit_eV": 1.87, "least_direct_gap_with_spin_orbit_eV": 1.93, "dimensions_of_bonding": 3, "is_polar": false, "nearest_neighbours_Å": {"I–Br": 2.72, "Tl–Br": 3.18}, "neighbours": {"Tl": "6 Br (2 at 3.18, 2 at 3.37 and 2 at 3.52 Å) [distorted TlBr₆ trigonal prism]", "I": "2 Br at 2.72 Å (180° apart)", "Br1": "4 Tl at 3.18 Å", "Br2": "1 I at 2.72 Å and 4 Tl (2 at 3.37 and 2 at 3.52 Å)"}, "shortest_distances_of_other_pairs_Å": {"Tl–I": 3.75}, "lowest_mixture_of_other_formulas": [{"formula": "Tl2Br3", "space_group": "C2/c", "share_of_atoms": 0.833, "formation_energy_eV_per_atom": -0.826, "structure_is_from": "the Materials Project"}, {"formula": "I2", "share_of_atoms": 0.167}], "energy_above_that_mixture_meV_per_atom": 63}, "structure": {"cell": {"a": 8.579, "b": 12.734, "c": 8.514}, "sites": [["Tl", "8j", 0.1971, 0.3699, 0], ["I", "4a", 0, 0, 0.25], ["Br", "4b", 0.5, 0, 0.25], ["Br", "8g", 0, 0.2138, 0.25]], "relaxed_in": "r²SCAN+rVV10", "before_relaxation": {"source": "a calculated one from the Alexandria database", "space_group": "Ibam", "cell": {"a": 9.059, "b": 13.019, "c": 8.652}, "sites": [["Tl", "8j", 0.1893, 0.3712, 0], ["I", "4a", 0, 0, 0.25], ["Br", "4b", 0.5, 0, 0.25], ["Br", "8g", 0, 0.2101, 0.25]]}}, "notes_on_the_results": {"notes": ["Through its 6 Br, Tl shares edges with 7 Tl, and corners with 4 Tl (Tl–Br–Tl 116 to 145°). That count leaves out I.", "The relaxed crystal is itself among the listed phases, one from Alexandria.", "No moments survive from a start with parallel spins.", "The band gap is indirect, from Γ to a point near k = (0, 0.4, 0). At their nearest, the two edges' k-points lie 0.20 Å⁻¹ apart. The least direct gap lies at a point near k = (0, 0.28, 0). Here k is in the reciprocal axes of the conventional cell."], "on_the_method": {"known_error": "On compounds with a large volume per atom in our tests, it missed measured formation enthalpies by 0.06 eV per atom and volumes by 1.7% on average. Its competing phases and elements may have used any of our builds. Put on one zero, their energies agreed within 0.13 meV per atom in nine of ten, but about one magnetic run in fifty ended in another state."}}, "run_times": {"relaxation_and_ground_state": ["The learned potential PET-MAD, first guess at the structure, which DFT may not use (12 atoms): 20 s on 4 vCPUs (AMD EPYC).", "Our DFT code, r²SCAN+rVV10 single point, 2 runs (12 atoms): 11 s (16 k-points) and 17 s (3×3×3 k-mesh, spin-polarised) on 4 vCPUs (Intel Xeon).", "Our DFT code, r²SCAN+rVV10 relaxation, 2 runs (12 atoms): 8 s (72 k-points, 2 steps) and 9 s (3×3×3 k-mesh, 7 steps) on 16 vCPUs (Intel Xeon).", "Our DFT code, r²SCAN+rVV10 single point with band energies (12 atoms, 3×3×3 k-mesh, bands at 56 k-points): 15 s on 16 vCPUs (Intel Xeon).", "Our DFT code, r²SCAN+rVV10 single point with band energies (12 atoms, 3×3×3 k-mesh, bands at 13 k-points): 16 s on 4 vCPUs (Intel Xeon).", "Our DFT code, r²SCAN+rVV10+SOC single point with band energies (12 atoms, 16 k-points, bands at 13 k-points): 13 s on 16 vCPUs (Intel Xeon).", "Together these used 16 vCPU-minutes."]}}